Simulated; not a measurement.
{"formula": "Sr2Pt6AlP", "space_group": "R-3m", "property": "plasma frequency and Fermi velocity", "method": {"name": "r²SCAN", "program": "The DFT code and BoltzTraP2 26.3.1", "known_error": "In our tests on 28 metals, its plasma frequencies missed the measured ones by 13% in the median and were mostly too high, most of all in the magnets Fe and FeSn, at 1.7 and 2.6 times the measured."}, "notes": ["BoltzTraP2 interpolated the bands from 781 irreducible k-points. The sums over the Fermi surface are at 300 K, without spin–orbit coupling. The plasma frequency is Drude's, unscreened. All electrons are taken to have one mean free path λ, which isn't calculated. Correlations that make electrons heavier are left out."], "structure": {"cell": {"a": 6.476, "c": 16.799}, "sites": [["Sr", "6c", 0, 0, 0.2877], ["Pt", "18h", 0.139, 0.861, 0.1159], ["Al", "3a", 0, 0, 0], ["P", "3b", 0, 0, 0.5]], "relaxed_in": "r²SCAN", "starting_structure": "a calculated one from the Alexandria database"}, "values": {"plasma_frequency_eV": 2.75, "rms_fermi_velocity_1e5_m_per_s": 4.03, "resistivity_times_mean_free_path_1e-16_ohm_m2": 30.9, "lowest_plasma_frequency_eV": 1.53, "highest_plasma_frequency_eV": 3.2, "resistivity_times_mean_free_path_along_best_axis_1e-16_ohm_m2": 23.1, "resistivity_times_mean_free_path_along_worst_axis_1e-16_ohm_m2": 94.7}, "ground_state": {"method": "r²SCAN", "program": "dft", "energy_above_hull_meV_per_atom": 77, "magnetic_order": "none"}, "notes_on_the_results": {"notes": ["The plasma frequency is 3.20 eV in the ab plane and 1.53 along c, with a root mean square of 2.75. On their own k-mesh, these sums have 0.36 states per eV and atom at the Fermi level.", "The resistivity times λ is 23.1 × 10⁻¹⁶ Ω m² in the ab plane and 94.7 along c, with a harmonic mean of 30.9."]}, "run_times": {"this_property": ["r²SCAN single point with band energies (10 atoms, 6×6×6 k-mesh, bands at 44 k-points): 30 s on 4 vCPUs (Intel Xeon).", "r²SCAN single point with band energies, 6 runs (10 atoms, 6×6×6 k-mesh): from 10 s (bands at 116 k-points) to 22 s (bands at 320 k-points) on 16 vCPUs (AMD EPYC), summing to 91 s.", "BoltzTraP2, band interpolation and Boltzmann transport, 4 runs (10 atoms, 5 bands): from 4 s (44 irreducible k-points) to 7 s (781 irreducible k-points) on 4 vCPUs (AMD EPYC), summing to 19 s.", "Together these used 28 vCPU-minutes."]}}